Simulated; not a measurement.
{"formula": "YRh4Ag", "space_group": "F-43m", "property": "orbital make-up of the electronic states", "method": {"name": "r²SCAN, with Löwdin's projections of the states", "program": "our DFT code", "known_error": "In our tests on 61 crystals, our DFT code and VASP agreed within 0.05 eV on a centre and 1 point on a share nine times in ten, but another choice of orbitals often changes a share by 10 to 60% of itself, and typically moves a centre by 0.1 eV, or by 0.3 for an early metal's d and 0.7 for a metal's p."}, "notes": ["Our DFT code projects the states on free atoms' orbitals, made orthogonal by Löwdin's method, and our own script averages over energy, so counts and shares are approximate.", "A shell's centre is the mean energy of the middle 80% of its filled states, over all its element's atoms, and its marks are the means around their 10% and 90% points. Its count includes its share of the bonds, so a formally empty shell has one too.", "Energies are from the Fermi level, and states are counted down to −12 eV, or −17 for Y 4d. A shell may have gaps between its marks, so its centre is a mean and needn't be a level. Weight in a distant band can pull a mark far out, and the centre too.", "Densities of states are of both spins, and are converged to about 5%, except beside narrow peaks and in dips. Those at the Fermi level are averaged over about 0.1 eV, so beside a steep edge they take in its tail.", "The rest of the states lies in shells that aren't named, such as most elements' outer s, or in no orbital, as between the atoms. Most metals' empty p shells aren't projected on, so their neighbours' counts and shares take in part of that weight.", "The d shell of Y is wide enough to take in part of the neighbours' states, so its weight in the filled states and at the Fermi level can be too high."], "caution": "The crystal's structure or ground state is in some doubt; see the notes after the results.", "structure": {"cell": {"a": 7.368}, "sites": [["Y", "4a", 0, 0, 0], ["Rh", "16e", 0.6245, 0.6245, 0.6245], ["Ag", "4c", 0.25, 0.25, 0.25]], "relaxed_in": "r²SCAN", "starting_structure": "a calculated one from the Alexandria database"}, "values": {"filled_shells": {"Y 4d": {"electrons_per_atom": 2.0, "centre_eV": -2.39, "lower_mark_eV": -4.7, "upper_mark_eV": -0.6}, "Rh 4d": {"electrons_per_atom": 8.3, "centre_eV": -2.33, "lower_mark_eV": -4.6, "upper_mark_eV": -0.4}, "Ag 4d": {"electrons_per_atom": 9.8, "centre_eV": -4.21, "lower_mark_eV": -4.9, "upper_mark_eV": -2.3}}, "states_at_the_fermi_level_per_eV_per_atom": 1.09, "mean_states_per_eV_per_atom_in_ranges_from_the_fermi_level": {"−1.5 to 0 eV": 1.56, "−0.3 to 0 eV": 1.22, "0 to 0.3 eV": 0.71, "0 to 1.5 eV": 0.58}, "shares_at_the_fermi_level_percent": {"Rh 4d": 88, "Y 4d": 4, "Ag 4d": 1, "the rest": 7}, "states_at_the_fermi_level_per_eV_per_atom_of_its_element": {"Y 4d": 0.23, "Rh 4d": 1.43, "Ag 4d": 0.077}}, "ground_state": {"method": "r²SCAN", "program": "our DFT code", "energy_above_hull_meV_per_atom": 81, "magnetic_order": "none", "kind_of_order_is_decided_in_this_method": false}, "notes_on_the_results": {"notes": ["Within 1.5 eV of the Fermi level the density of states, per eV and atom and averaged over about 0.1 eV, is highest (2.42) at −0.45 eV. It stays above half of that from −1.43 to −0.28 eV. Within 1.5 eV of the Fermi level it is lowest (0.34) at +1.45 eV.", "The remaining notes are on the crystal's structure and ground state.", "The magnetic order is undecided, since the lowest states are too close to rank with confidence."]}, "run_times": {"this_property": ["Our DFT code, r²SCAN single point with density of states (6 atoms, 8×8×8 k-mesh, 16×16×16 k-mesh for the density of states): 50 s on 4 vCPUs (Intel Xeon)."]}}